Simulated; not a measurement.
{"formula": "CoH10As4O16", "space_group": "P-1", "property": "refractive index and optical absorption", "method": {"name": "r²SCAN+U+rVV10 by independent particles, moved to HSE06's gap, without excitons, local fields, phonons or spin–orbit coupling", "program": "dft", "known_error": "We have no test on magnets, and in our tests on 54 other crystals with direct gaps over 1.2 eV, it missed the refractive index measured below the gap by 3% on average."}, "notes": ["In a magnet one shift for all transitions is crude, and those within an ion's own shell, which colour many such crystals, are missing. Local fields would lower the index and the absorption most for light polarised perpendicular to its chains.", "The onsets share the error of HSE06's gap. In our tests on 44 magnetic insulators of 3d metals, HSE06 missed the measured gap, mostly an edge of absorption, by 0.7 eV on average, and was usually too wide.", "The remaining notes are on the crystal's structure and ground state.", "In our tests on oxides, the gap in r²SCAN with a U missed measured ones by 0.5 eV on average, and was about as often too wide as too narrow.", "r²SCAN+U+rVV10 can choose the wrong magnetic order, or give one to a crystal that really has none."], "structure": {"cell": {"a": 5.445, "b": 7.295, "c": 8.205, "alpha": 99.9, "beta": 98.53, "gamma": 92.49}, "sites": [["Co", "1a", 0, 0, 0], ["H", "2i", 0.0085, 0.3627, 0.2401], ["H", "2i", 0.2164, 0.1377, 0.5627], ["H", "2i", 0.3509, 0.3249, 0.9562], ["H", "2i", 0.3832, 0.9036, 0.2648], ["H", "2i", 0.4144, 0.4188, 0.3588], ["As", "2i", 0.0407, 0.3251, 0.7453], ["As", "2i", 0.4221, 0.8313, 0.777], ["O", "2i", 0.0924, 0.2299, 0.5476], ["O", "2i", 0.135, 0.817, 0.823], ["O", "2i", 0.1203, 0.4858, 0.2807], ["O", "2i", 0.1197, 0.8261, 0.1744], ["O", "2i", 0.3155, 0.4082, 0.8705], ["O", "2i", 0.3458, 0.1622, 0.0646], ["O", "2i", 0.4322, 0.6456, 0.6182], ["O", "2i", 0.4494, 0.0266, 0.6868]], "relaxed_in": "r²SCAN+U+rVV10 (U = 2.3 eV on Co)", "starting_structure": "a calculated one from the Open Quantum Materials Database"}, "values": {"refractive_index_at_long_wavelengths": 1.66, "electronic_permittivity": 2.76, "refractive_index_at_589_nm": 1.68, "refractive_index_at_589_nm_by_polarisation": {"at 43° from c": 1.64, "at 28° from b": 1.69, "at 33° from a": 1.71}, "birefringence_at_long_wavelengths": 0.072, "birefringence_at_589_nm": 0.074, "abbe_number": 51, "onset_of_direct_absorption_at_1_per_μm_eV": 5.27, "onset_above_band_gap_eV": 1.02, "onset_of_direct_absorption_at_10_per_μm_eV": 6.32, "direct_absorption_at_589_nm_per_μm": 0, "efficiency_of_an_ideal_solar_cell_0.5_μm_thick_by_direct_absorption_percent": 0.0}, "ground_state": {"method": "r²SCAN+U+rVV10", "program": "dft", "energy_above_hull_meV_per_atom": 16, "magnetic_order": "antiferromagnetic"}, "notes_on_the_results": {"notes": ["Every transition is moved up by 0.93 eV, which makes the least direct gap 4.25 eV, as in HSE06. That is also its band gap.", "The transition across r²SCAN+U+rVV10's least direct gap is forbidden or nearly so: its Kane energy 2|p|²/m is under 0.01 eV. The first transition at that point whose mean Kane energy is 1 eV or more lies 1.94 eV higher.", "Direct absorption that is under 1 per μm, but can still matter in a thick piece, begins at the least direct gap of 4.25 eV.", "Some polarisation reaches 1 per μm at 5.25 eV, and at 5.81 eV all of them do, a spread of 0.56 eV. The first polarisation lies at 21° from a and the last at 39° from a, 59° apart. In between, the strongest absorption falls back to 0.84 per μm, at 5.40 eV.", "Up to 11 eV, the mean ε₂, smoothed by 0.1 eV, has a peak of 1.8 at 8.9 eV."]}, "run_times": {"this_property": ["HSE06 single point with band energies (62 atoms, 12 k-points, bands at 6 k-points, spin-polarised): 73 s on 32 vCPUs (AMD EPYC).", "r²SCAN+U+rVV10 single point with independent-particle optics (62 atoms, 72 k-points, 345 bands, k·p interpolation between the k-points, spin-polarised): 4.8 min on 16 vCPUs (AMD EPYC).", "r²SCAN+U+rVV10 single point with independent-particle optics (62 atoms, 72 k-points, 1 k-point for the optics, 98 empty bands, spin-polarised): 6.2 min on 16 vCPUs (AMD EPYC).", "Together these used 3.6 vCPU-hours."]}}